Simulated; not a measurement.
{"formula": "NaZr2(PO4)3", "space_group": "R-3c", "property": "band gap", "method": {"name": "HSE06, without phonons or spin–orbit coupling, but for the values that name the coupling", "program": "dft"}, "structure": {"cell": {"a": 8.857, "c": 22.667}, "sites": [["Na", "6b", 0, 0, 0], ["Zr", "12c", 0, 0, 0.1447], ["P", "18e", 0.2917, 0, 0.25], ["O", "36f", 0.0117, 0.1985, 0.1947], ["O", "36f", 0.0231, 0.1934, 0.9145]], "relaxed_in": "r²SCAN", "starting_structure": "a measured one from the Crystallography Open Database"}, "values": {"band_gap_eV": 6.2, "gap_type": "direct", "valence_top_at": "Γ", "conduction_bottom_at": "Γ", "least_direct_gap_eV": 6.2, "band_gap_with_spin_orbit_eV": 6.2}, "ground_state": {"method": "r²SCAN", "program": "dft", "energy_above_hull_meV_per_atom": 0, "band_gap_eV": 4.98, "magnetic_order": "none"}, "notes_on_the_results": {"notes": ["Spin–orbit coupling doesn't change the gap in r²SCAN on this structure, and so is taken not to change HSE06's."], "on_the_method": {"known_error": "In our tests on 19 crystals other than halides to which it gave over 6 eV, HSE06 missed the measured gap, mostly an edge of absorption, by 0.65 eV on average, and was usually too narrow."}}, "run_times": {"this_property": ["HSE06 single point with band energies (36 atoms, 16 k-points, bands at 2 k-points): 37 s on 16 vCPUs (AMD EPYC).", "r²SCAN+SOC single point with band energies (36 atoms, 25 k-points, with a search for the band edges over many further k-points): 25 s on 16 vCPUs (AMD EPYC).", "Together these used 17 vCPU-minutes.", "Of these, the runs added for a study of the band edges with spin–orbit coupling (methods run: r²SCAN+SOC) used 6.7 vCPU-minutes.", "A calculation may also rest on runs that weren't added for it."]}}